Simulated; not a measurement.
{"formula": "YSc5Pt6", "space_group": "Cmmm", "property": "Bader charges", "method": {"name": "r²SCAN, with Bader's analysis of the density", "program": "our DFT code", "known_error": "In our tests on over 100 crystals, our DFT code's and VASP's mean charges of an element differed by 0.01 e in the median, and by about 0.3 e at most, in perchlorates, where our DFT code's match a calculation with all the electrons."}, "notes": ["Sites are numbered by element in the order of the structure's list, and are given only where an element's atoms differ by 0.05 e or more.", "A Bader charge is not an oxidation state: in a salt it's usually smaller, and in an alloy it also counts how the atoms share the space.", "Our own script averages the atoms' charges, and gives any maximum of the density on a bond between two like atoms of a non-metal or metalloid to those atoms.", "Electrons between the atoms, as in an electride, count as an atom's unless the density has a maximum there.", "The values leave out spin–orbit coupling."], "values": {"mean_charges_e": {"Y": 1.75, "Sc": 1.68, "Pt": -1.69}, "charges_of_unlike_sites_e": {"Pt1": -1.73, "Pt2": -1.67}, "mean_basin_volumes_Å3": {"Y": 13.7, "Sc": 10.2, "Pt": 25.8}}, "structure": {"cell": {"a": 4.684, "b": 14.135, "c": 6.636}, "sites": [["Y", "2a", 0, 0, 0], ["Sc", "2d", 0, 0, 0.5], ["Sc", "4i", 0, 0.3317, 0], ["Sc", "4j", 0, 0.3339, 0.5], ["Pt", "4l", 0, 0.5, 0.267], ["Pt", "8n", 0, 0.1732, 0.2539]], "relaxed_in": "r²SCAN", "starting_structure": "a calculated one from the Alexandria database"}, "ground_state": {"method": "r²SCAN", "program": "our DFT code", "energy_above_hull_meV_per_atom": 42, "magnetic_order": "none"}, "run_times": {"this_property": ["Our DFT code, r²SCAN single point with Bader charges (12 atoms, 432 k-points): 16 s on 16 vCPUs (AMD EPYC)."]}}